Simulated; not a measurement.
{"formula": "Fe2As", "space_group": "P4/nmm", "property": "relaxed structure and ground state", "method": {"name": "r²SCAN", "program": "VASP 6.6.1", "in_general": "The crystal is relaxed with density functional theory in VASP, a plane-wave PAW code, using r²SCAN, a meta-GGA functional, with spin. DFT starts from a learned potential's guess (PET-MAD or PET-OMat) where that lies near the starting structure, and from the starting structure too where the guess goes far. A few collinear magnetic orders are tried wherever a moment survives, and the relaxation keeps the starting symmetry unless such an order lowers it. All this is at 0 K, for perfectly ordered crystals, without zero-point energy, spin–orbit coupling, a Hubbard U or long-range dispersion forces. VASP gives the energies, forces and stresses, and our own optimiser moves the atoms and the cell, with the stress corrected for the finite cutoff.", "caveats": ["In our tests r²SCAN made most magnetic metals' net moments too large, a few by over half. A weak moment can be several times too large, and even a large one may not be real.", "r²SCAN puts the magnetic metals Cr, Fe and Co too low in energy beside many of their compounds, so one that has been made can seem unstable, most of all where that element is among its competing phases. In our tests, the formation energies of CoSb, Co₂P, Zr₂Co, HfCo₂, FeGe, FeSi and Cr₃Si lay about 0.1 to 0.2 eV per atom above measured ones, but those of Pt's alloys with Cr or Fe (CrPt₃, FePt, FePt₃ and Fe₃Pt) lay about as far below."]}, "notes": ["r²SCAN puts the magnetic metals Cr, Fe and Co too low in energy beside many of their compounds, so one that has been made can seem unstable, most of all where that element is among its competing phases. In our tests, the formation energies of CoSb, Co₂P, Zr₂Co, HfCo₂, FeGe, FeSi and Cr₃Si lay about 0.1 to 0.2 eV per atom above measured ones, but those of Pt's alloys with Cr or Fe (CrPt₃, FePt, FePt₃ and Fe₃Pt) lay about as far below.", "In our tests r²SCAN made most magnetic metals' net moments too large, a few by over half. A weak moment can be several times too large, and even a large one may not be real."], "values": {"volume_Å3_per_atom": 14.0, "density_g_per_cm3": 7.38, "formation_energy_eV_per_atom": -0.033, "cohesive_energy_eV_per_atom": 4.09, "band_gap_eV": 0.0, "magnetic_order": "ferromagnetic", "net_spin_moment_μB_per_formula_unit": 5.53, "largest_atomic_spin_moment_μB": 2.94}, "structure": {"origin_choice": 2, "cell": {"a": 3.815, "c": 5.772}, "sites": [["Fe", "2a", 0.75, 0.25, 0], ["Fe", "2c", 0.25, 0.25, 0.2786], ["As", "2c", 0.25, 0.25, 0.7167]], "relaxed_in": "r²SCAN", "starting_structure": "a measured one from the Crystallography Open Database", "before_relaxation": {"space_group": "P4/nmm", "origin_choice": 2, "cell": {"a": 3.627, "c": 5.973}, "sites": [["Fe", "2a", 0.75, 0.25, 0], ["Fe", "2c", 0.25, 0.25, 0.33], ["As", "2c", 0.25, 0.25, 0.735]]}}, "measured": ["Measured at an unlisted temperature: a = 3.627 Å and c = 5.973 Å (Arkiv foer Kemi, Mineralogi och Geologi, B 12, 1, 1935; COD 1011298). Cells that old were often given in kX units, and so may be 0.2% too short. The relaxed volume is 6.9% larger. In the measured cell, the relaxed fractional coordinates put the farthest atom 0.31 Å from its measured place. One Fe atom's 4 nearest Fe in the measured crystal lie at a mean of 2.68 Å, and in the relaxed one the same atoms lie at a mean of 2.49 Å. Either the calculation or the measurement may be at fault, since published coordinates are often much less sure than the cell."], "notes_on_the_results": {"notes": ["Relaxed Fe₂As: space group P4/nmm, 6 atoms in the primitive cell, 14.00 Å³ per atom, 7.38 g/cm³", "Neighbours: Fe1 has 8 Fe (4 at 2.49 and 4 at 2.70 Å) and 4 As at 2.51 Å [FeAs₄ tetrahedron, angles 99 to 115°]. Fe2 has 4 Fe at 2.49 Å and 5 As (1 at 2.53 and 4 at 2.70 Å) [1 more As at 3.24 Å]. As has 9 Fe (4 at 2.51, 1 at 2.53 and 4 at 2.70 Å).", "DFT ends in this structure both from the starting structure and from a learned potential's guess.", "Formation energy: −0.033 eV per atom, from ferromagnetic bcc Fe (space group Im-3m) and black As (space group Cmce, not its usual form).", "Magnetism: undecided, since the lowest states are too close to rank with confidence. The results here are for one of them, which is ferromagnetic, with a net moment of 5.53 μB per formula unit (μ₀M = 1.534 T). The moments within atomic spheres, whose radii are about 0.4 of each atom's shortest bond and so grow with it, are Fe1 2.63, Fe2 2.94 μB.", "This is the lowest state found from 16 collinear starts. On the structure relaxed from parallel spins, rougher runs with fewer k-points give the states these energies in meV per Fe, by the share of pairs that are opposed: parallel, 0; none of Fe1–Fe2 at 2.51 Å, none of Fe1–Fe1 at 2.68 Å and all of Fe2–Fe2 at 3.68 Å, +1.5; 1/4 of Fe1–Fe2 at 2.51 Å, 1/4 of Fe1–Fe1 at 2.68 Å and half of Fe2–Fe2 at 3.68 Å, +54; all of Fe1–Fe2 at 2.51 Å, none of Fe1–Fe1 at 2.68 Å and all of Fe2–Fe2 at 3.68 Å, +272. The list leaves out further states, from +62 up.", "Band gap (r²SCAN): none, so it is a metal. The density of states at the Fermi level, averaged over about 0.1 eV, is 0.55 per eV per atom. Its spin polarisation is 37%, in favour of the minority spin."]}, "run_times": {"this_calculation": ["VASP, r²SCAN single point, 13 runs (light settings): from 1.7 min (6 atoms, 64 k-points, spin-polarised) to 29 min (12 atoms, 144 k-points, spin-polarised) on 4 vCPUs, summing to 2.1 h.", "VASP, r²SCAN single point, 10 runs (spin-polarised): from 3.0 min (6 atoms, 576 k-points) to 1.7 h (12 atoms, 288 k-points) on 16 vCPUs, summing to 3.6 h.", "VASP, r²SCAN single point (24 atoms, 144 k-points, spin-polarised): 54 min on 32 vCPUs (Intel Xeon).", "The learned potential PET-OMat, finite-difference Hessian to precondition DFT's relaxation, 8 runs: from 9 s to 14 s (both of those: 6 atoms) on 4 vCPUs, summing to 88 s.", "VASP, r²SCAN relaxation, 6 runs (spin-polarised): from 4.8 min (6 atoms, 256 k-points, 4 steps) to 52 min (12 atoms, 128 k-points, 6 steps) on 16 vCPUs, summing to 3.0 h.", "VASP, r²SCAN relaxation (6 atoms, 100 k-points, spin-polarised, 7 steps): 24 min on 4 vCPUs (AMD EPYC).", "VASP, r²SCAN relaxation (24 atoms, 64 k-points, spin-polarised, 5 steps): 2.0 h on 32 vCPUs (Intel Xeon).", "VASP, r²SCAN single point with band energies (6 atoms, 576 k-points, bands at 138 k-points, spin-polarised): 8.3 min on 16 vCPUs (Intel Xeon).", "Together these used 209 vCPU-hours."]}}